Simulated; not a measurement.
{"formula": "C12H22CaO14", "space_group": "C2", "property": "one free layer's structure and bands, and the energy to peel it off the crystal", "method": {"name": "r²SCAN+rVV10, with HSE06 for the gap that is marked so", "program": "dft", "known_error": "In our tests its exfoliation energies lay within the wide scatter of measurements for three crystals and 35% under the one measurement for a fourth, the gaps of 11 monolayers were on average a fifth narrower than tunnelling spectra give on a substrate (which itself narrows them), and the ionisation energies of three dichalcogenides were within 0.15 eV of the usual values on a substrate, so that with the narrow gaps their affinities came out 0.4 to 0.6 eV too large, while wide-gap BN's ionisation energy was 1.5 eV too small. Those tests were all without HSE06."}, "notes": ["The layers touch through hydrogen atoms and may be held by hydrogen bonds, which hold none of the crystals in our tests.", "Here k is in the reciprocal vectors of the layer's cell.", "The layer's values leave out spin–orbit coupling.", "The shortest contact between the crystal's layers is H–O.", "The layer was relaxed with about 14 Å of vacuum between its images, keeping its symmetry, and wasn't tested for distortions or unstable vibrations. Its cell is converged to about 0.3% by its stress, with any steps made between relaxations in fixed cells.", "The space group and the ground state are the bulk crystal's, as are the sizes of the errors in the later notes, though their warnings about the method hold for the layer too.", "The remaining notes are on the crystal's structure and ground state.", "The gap in r²SCAN+rVV10 is typically 20 to 30% too narrow, by our tests."], "caution": "Some of these results are doubtful; see the notes after them.", "values": {"exfoliation_energy_meV_per_Å2": 20.2, "exfoliation_energy_meV_per_atom": 18, "layer_band_gap_eV": 5.37, "layer_gap_is_direct": null, "layer_least_direct_gap_eV": 5.46, "layer_least_direct_gap_at": "k = (0, 0.5)", "layer_band_gap_hse06_eV": 6.24, "layer_ionisation_energy_eV": 6.17, "layer_electron_affinity_eV": 0.8, "layer_magnetic_order": "none", "layer_thickness_between_outermost_nuclei_Å": 8.18, "layer_strain_when_freed_percent": {"least": 0.0, "greatest": 0.6}, "layer_spacing_in_the_crystal_Å": 8.84, "shortest_contact_between_layers_Å": 1.84}, "structure": {"free_layer": {"layer_group_in_its_standard_setting": "c211", "cell": {"a": 5.747, "b": 8.338, "gamma": 110.16}, "columns": ["element", "x", "y", "height_Å"], "atoms": [["Ca", 0.9917, 0.0, 0.0], ["H", 0.9603, 0.8557, -4.092], ["H", 0.8254, 0.4581, -3.429], ["H", 0.4222, 0.5597, -3.355], ["H", 0.1451, 0.0473, -3.279], ["H", 0.3532, 0.842, -3.167], ["H", 0.0886, 0.3072, -2.969], ["H", 0.7052, 0.7995, -2.273], ["H", 0.8966, 0.6155, -1.653], ["H", 0.3923, 0.276, -1.563], ["H", 0.3806, 0.8547, -0.748], ["H", 0.2492, 0.5672, -0.726], ["H", 0.6821, 0.4329, 0.726], ["H", 0.5259, 0.1453, 0.748], ["H", 0.1164, 0.724, 1.563], ["H", 0.2811, 0.3845, 1.653], ["H", 0.9057, 0.2005, 2.273], ["H", 0.7814, 0.6928, 2.969], ["H", 0.5112, 0.158, 3.167], ["H", 0.0979, 0.9527, 3.279], ["H", 0.8625, 0.4403, 3.355], ["H", 0.3673, 0.5419, 3.429], ["H", 0.1046, 0.1443, 4.092], ["C", 0.0322, 0.9135, -3.131], ["C", 0.1928, 0.8222, -2.51], ["C", 0.05, 0.6313, -2.354], ["C", 0.0916, 0.3397, -1.902], ["C", 0.2111, 0.5353, -1.781], ["C", 0.8209, 0.2732, -1.422], ["C", 0.5477, 0.7268, 1.422], ["C", 0.6758, 0.4647, 1.781], ["C", 0.7519, 0.6603, 1.902], ["C", 0.4187, 0.3687, 2.354], ["C", 0.3705, 0.1778, 2.51], ["C", 0.1188, 0.0865, 3.131], ["O", 0.9568, 0.5663, -3.636], ["O", 0.4501, 0.5866, -2.415], ["O", 0.8351, 0.9121, -2.252], ["O", 0.6635, 0.3005, -2.17], ["O", 0.2698, 0.9007, -1.248], ["O", 0.2257, 0.2574, -1.159], ["O", 0.7788, 0.1981, -0.307], ["O", 0.5807, 0.802, 0.307], ["O", 0.9683, 0.7426, 1.159], ["O", 0.369, 0.0993, 1.248], ["O", 0.363, 0.6995, 2.17], ["O", 0.923, 0.0879, 2.252], ["O", 0.8635, 0.4134, 2.415], ["O", 0.3905, 0.4337, 3.636]], "relaxed_in": "r²SCAN+rVV10"}, "bulk_crystal": {"cell": {"a": 15.56, "b": 5.747, "c": 8.988, "beta": 100.54}, "sites": [["Ca", "2a", 0, 0.0054, 0], ["H", "4c", 0.0144, 0.8849, 0.3705], ["H", "4c", 0.0817, 0.5431, 0.0877], ["H", "4c", 0.12, 0.743, 0.8236], ["H", "4c", 0.1151, 0.5696, 0.3626], ["H", "4c", 0.1289, 0.1958, 0.2562], ["H", "4c", 0.1209, 0.9739, 0.4608], ["H", "4c", 0.1163, 0.0625, 0.6648], ["H", "4c", 0.1882, 0.4134, 0.6168], ["H", "4c", 0.2116, 0.9058, 0.1873], ["H", "4c", 0.2242, 0.5286, 0.0865], ["H", "4c", 0.2491, 0.3587, 0.389], ["C", "4c", 0.0801, 0.9279, 0.3529], ["C", "4c", 0.118, 0.7177, 0.2863], ["C", "4c", 0.1201, 0.3129, 0.8392], ["C", "4c", 0.1472, 0.0753, 0.7844], ["C", "4c", 0.2122, 0.7623, 0.2681], ["C", "4c", 0.2467, 0.051, 0.7941], ["O", "4c", 0.064, 0.6771, 0.1435], ["O", "4c", 0.0716, 0.1215, 0.252], ["O", "4c", 0.0956, 0.3185, 0.9651], ["O", "4c", 0.1156, 0.9, 0.8698], ["O", "4c", 0.1248, 0.4842, 0.7541], ["O", "4c", 0.2354, 0.3399, 0.2788], ["O", "4c", 0.2382, 0.3301, 0.5885]], "relaxed_in": "r²SCAN+rVV10", "starting_structure": "a measured one from the Crystallography Open Database"}}, "ground_state": {"method": "r²SCAN+rVV10", "program": "dft", "energy_above_hull_meV_per_atom": 182, "magnetic_order": "none"}, "notes_on_the_results": {"notes": ["The layer's gap comes out indirect, with its valence top at k = (0.5, 0) and its conduction bottom at k = (0, 0.5), but by under 0.1 eV, too little for the method to settle.", "In HSE06, by the DFT code, at the same positions and without spin–orbit coupling, the layer's gap is 6.24 eV, indirect by 0.20 eV. The crystal's gap in HSE06 is 6.61 eV."]}, "run_times": {"this_property": ["r²SCAN+rVV10 single point, 14 runs (49 atoms): from 11 s to 22 s (both of those: 48 k-points) on 16 vCPUs (AMD EPYC), summing to 3.8 min.", "r²SCAN+rVV10 relaxation in a fixed cell, 7 runs (49 atoms): from 28 s (48 k-points, 9 steps) to 46 s (16 k-points, cell with vacuum, 11 steps) on 16 vCPUs (AMD EPYC), summing to 4.0 min.", "r²SCAN+rVV10 single point with band energies, 2 runs (49 atoms, 16 k-points, cell with vacuum): 55 s (bands at 41 k-points) and 62 s (bands at 42 k-points) on 16 vCPUs (AMD EPYC).", "HSE06 single point with band energies (49 atoms, 9 k-points, bands at 3 k-points, cell with vacuum): 81 s on 32 vCPUs (AMD EPYC).", "HSE06 single point with band energies (49 atoms, 16 k-points, bands at 2 k-points): 59 s on 16 vCPUs (AMD EPYC).", "Together these used 3.6 vCPU-hours."]}}